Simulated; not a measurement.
{"formula": "SrEuMnO4", "space_group": "I4mm", "property": "magnetic ground state among collinear orders", "method": {"name": "r²SCAN+U (U = 1.7 eV on Mn)", "program": "dft", "known_error": "On oxides and halides with a U in our tests, it told rightly whether a magnet has a net moment or is an antiferromagnet in 158 of 184, missed measured ordered moments by 0.3 μB on average, and gave an order to 10 of 11 that really have none. Its competing phases and elements may have used any of our builds. Put on one zero, their energies agreed within 0.13 meV per atom in nine of ten, but about one magnetic run in fifty ended in another state."}, "notes": ["The moments are spins alone, and a site's is that within a sphere whose radius is about 0.4 of its atom's shortest bond.", "The polarisation is averaged over about 0.1 eV.", "Moments that are too large can reverse the polarisation's sign, as they do in iron.", "Eu's filled 4f levels lie too high, and can add states of one spin at the Fermi level, so the polarisation may be far too large.", "r²SCAN puts Eu's filled 4f levels too high, which narrows the gap of a compound of divalent Eu or closes it, and its volume can be 5% too small. It also binds trivalent Eu too weakly, by about 0.6 eV for each Eu atom beyond its usual error, in our test against measurement."], "caution": "Some of these results are doubtful; see the notes after them.", "values": {"magnetic_order": "ferrimagnetic", "kind_of_order_is_decided_in_this_method": false, "net_moment_μB_per_formula_unit": 3.0, "magnetisation_T": 0.39, "site_moments_μB": {"Eu": 6.34, "Mn": -3.07}, "spin_polarisation_at_fermi_level_percent": 88, "list_of_orders": [{"order": "the ground state's order (spins opposed in none of the Mn–Mn pairs at 3.85 Å, none at 6.68 Å and all of the Eu–Mn pairs at 3.22 Å)", "energy_meV_per_magnetic_atom": -4.0}, {"order": "spins opposed in none of the Mn–Mn pairs at 3.85 Å, all at 6.68 Å and all of the Eu–Mn pairs at 3.22 Å", "energy_meV_per_magnetic_atom": -1.4}, {"order": "spins opposed in none of the Mn–Mn pairs at 3.85 Å, all at 6.68 Å and none of the Eu–Mn pairs at 3.22 Å", "energy_meV_per_magnetic_atom": -0.4}, {"order": "parallel spins", "energy_meV_per_magnetic_atom": 0}, {"order": "spins opposed in all of the Mn–Mn pairs at 3.85 Å, half at 6.68 Å and half of the Eu–Mn pairs at 3.22 Å", "energy_meV_per_magnetic_atom": 147}]}, "structure": {"cell": {"a": 3.853, "c": 12.18}, "sites": [["Sr", "2a", 0, 0, 0], ["Eu", "2a", 0, 0, 0.2831], ["Mn", "2a", 0, 0, 0.6425], ["O", "2a", 0, 0, 0.4802], ["O", "2a", 0, 0, 0.8028], ["O", "4b", 0, 0.5, 0.1484]], "relaxed_in": "r²SCAN+U (U = 1.7 eV on Mn)", "starting_structure": "a calculated one, made by putting other elements into a structure from the Materials Project or the Crystallography Open Database and relaxing it with the learned potential PET-OMat"}, "ground_state": {"method": "r²SCAN+U", "program": "dft", "energy_above_hull_meV_per_atom": 0}, "notes_on_the_results": {"notes": ["By their coarse meshes of k-points, the list's energies can be several meV off.", "Its Eu has a moment of about 6 μB, which marks it as trivalent, or nearly so. The real trivalent ion has no moment in its ground state, since its orbital moment, which is left out here, cancels its spin. r²SCAN+U also puts its one empty majority-spin 4f level at or just above the Fermi level, which closes any real gap or makes it far too narrow.", "The magnetic order is undecided, since the lowest states are too close to rank with confidence. One of them has opposed spins and no net moment, and the values are for another. Spins are opposed in all of the Eu–Mn pairs at 3.22 Å and in none of the Eu–Eu pairs at 3.85 Å. The pairs of Mn spins that O bridges at over 140° are Mn–O–Mn at 3.85 Å (176°).", "This is the lowest state found from 13 collinear starts. The list's distances and energies, per Eu or Mn atom, are from rougher runs with fewer k-points, on the structure relaxed from parallel spins. With the two compared states relaxed and with the full k-points, this state lies 3.7 meV per Eu or Mn atom below parallel spins. The list leaves out further states, from +33 up.", "The Mn ions lie on a symmetry axis and, by a rough count from the net moment, may have their d level partly filled. Uniform strains that split it led to no clearly lower state, but no run started from a Jahn–Teller distortion that alternates from ion to ion. So r²SCAN+U could have missed a gap that needs such a distortion, or an order of the orbitals or charges.", "The electrons with a U may settle in several states, and this is the lowest that a search found in this cell.", "It isn't a half-metal: the majority spin has a gap of 1.35 eV, but the Fermi level lies 0.07 eV below it.", "The crystal comes out as a metal with its U, which suits insulators: a U favours moments, and an order of charges or orbitals that would open a gap can be missed."]}}